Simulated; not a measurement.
{"property": "adsorption energy", "adsorbate": "phenol", "adsorbate_name": "phenol", "adsorbate_formula": "C6H6O", "surface": "bare cubic TaN(100), distorted", "series": ["Adsorption of water and the alcohols, ROH, on bare cubic TaN(100), distorted, changing the group R", "Adsorption of substituted benzenes on bare cubic TaN(100), distorted, changing the substituent"], "definition": "The energy of the slab with one adsorbate, less those of the relaxed clean slab and the free adsorbate, so that a negative one means binding. It has no zero-point, thermal or spin–orbit term.", "method": "Plane-wave PAW DFT, with a dipole correction and Gaussian smearing of 0.2 eV, extrapolated to none. r²SCAN+rVV10 relaxed the slabs at a cutoff of 570 eV with a Γ-centred 3×3 mesh. rev-vdW-DF2 and vdW-DF2 each relaxed the lowest structure and its references again, with no search of its own (so a looser form may be lower in it) and with the slab scaled to its own lattice, at 510 eV (570 for vdW-DF2). The free adsorbate is in a box, at Γ with 0.01 eV of smearing, relaxed from a conformer that the learned potential OrbMol chose. The DFT code's cutoffs are the middle of a smooth edge, and its single points have its search for lower electronic states. The slab's runs have no spin.", "slab": "The slab was cut from the bulk crystal, with 3 atomic layers. The lowest is held at the bulk's places. The best arrangements from annealing with the learned potential PET-MAD-S were at most 0.01 eV lower in DFT. Its cell has 48 Ta and 48 N, and one adsorbate on one side, which is 0.65 per nm².", "search": "The learned potential PET-MAD with D3 and another learned potential proposed poses from 240 starts and 64 further moves. DFT took a few steps in 10 trials, and went on to relax 4. The search was for the whole molecule, and didn't look for its reactions, whose products may lie much lower. Starts were put in contact, so a barrier may lie between the gas and a structure here.", "known_errors": "Against 5 measured energies of small molecules on RuO₂, IrO₂ and TiN, r²SCAN+rVV10 failed our check. It missed them by 0.47 eV on average (41% of their mean), mostly binding too strongly. The other methods' errors in the energies were 31% in rev-vdW-DF2, 17% in vdW-DF2 and 36% in RPBE. Against the RPA on its own structures, on Cu, Ru, Mo and TiN, r²SCAN+rVV10 bound molecules more strongly by 0.42 eV on average (44%, in 38 cases), and atoms and radicals by 0.45 eV (12%, in 17). rev-vdW-DF2 did so by 21% and 13%. In 70 random cases, two searches that were at least as thorough as this one differed by over 0.05 eV in five (by up to 1.2 eV, or about 50%), and in a sixth only one of them found a minimum with the molecule whole. So a lower structure is missed in a few per cent or more. In 25 cases, 1.3 to 2 times the area moved the energy by 0.02 eV on average (1%), and 0.19 at most. On ten metallic faces two more held layers moved CO's and O's energies by 0.06 eV on average (2%), and by 0.13 at most. ", "notes": ["Real cubic TaN has vacancies. This perfect, thin slab distorts, which lifts one top N in four and lowers the energy by about 0.17 eV for each top Ta. That pattern is this cell's, not a measured one, and an adsorbate can change it.", "The energies here count from a higher, metastable form."], "adsorption_energy_eV": {"r²SCAN+rVV10": -2.19, "rev-vdW-DF2": -1.93, "vdW-DF2": -0.89}, "agreement": "The 3 functionals agree on the sign. They span 1.30 eV, or 59% of r²SCAN+rVV10's value.", "log10_of_the_desorption_rate_per_s": {"about": "Only an estimate, which takes the binding energy for the barrier. Its prefactor of 1e16 per second is assumed, and could be off by two or three powers of ten. Each 0.1 eV of error in the energy is about another, and r²SCAN+rVV10 mostly binds too strongly, so the true rate is probably higher, and may lie outside the range. A reaction may come first.", "150 °C": {"r²SCAN+rVV10": -10, "range_over_the_functionals": [-10, 5]}, "300 °C": {"r²SCAN+rVV10": -3, "range_over_the_functionals": [-3, 8]}}, "in_r²SCAN+rVV10": {"geometry": {"about": "A bond here is a distance within 0.4 Å of the sum of two covalent radii, or 0.3 Å with H.", "binding": "5 of its C are each bonded to 1 Ta of the surface.", "bonds_to_the_surface": {"adsorbate C (which had bonds to 2 C and 1 H) to surface Ta (which had 5 N among its neighbours)": {"ang": [2.31, 2.37, 2.48, 2.48, 2.72], "bond_index_ICOBI": [0.53, 0.48, 0.33, 0.36, 0.16]}}, "height_of_its_lowest_C_over_the_outermost_N_ang": 1.75, "its_most_changed_bonds_free_and_adsorbed_ang": {"C–C": [[1.387, 1.527], [1.389, 1.515], [1.391, 1.446], [1.392, 1.445]], "C–O": [[1.364, 1.347]]}, "largest_move_in_the_slab_but_for_H_ang": {"N": 0.34}, "shortest_distance_to_its_periodic_images_ang": 6.94}, "parts_of_the_energy_eV": {"straining_the_slab": 0.86, "straining_the_adsorbate": 2.32, "joining_the_two_in_those_shapes": -5.37}, "rVV10's_term_within_the_whole_eV": -0.71, "bader_charges_e": {"net_on_the_adsorbate's_atoms": -0.99, "at_its_closest_bonds_before_and_after": {"adsorbate C (which had bonds to 2 C and 1 H)": [-0.01, -0.26], "surface Ta (which had 5 N among its neighbours)": [1.82, 1.95]}}, "dipole_of_the_free_adsorbate_debye": 1.26, "work_function_clean_and_covered_eV": [3.35, 3.24], "d_band_centre_of_the_clean_site_from_the_fermi_level_eV": {"Ta": 0.56}, "other_relaxed_structures": [{"binding": "4 of its C are each bonded to 1 Ta of the surface.", "closest_bonds": ["adsorbate C (which had bonds to 2 C and 1 H) to surface Ta (which had 5 N among its neighbours), 2.29 Å", "adsorbate C (which had bonds to 2 C and 1 H) to surface Ta (which had 5 N among its neighbours), 2.38 Å"], "energy_from_the_same_zero_eV": -2.14}, {"binding": "Its O is bonded to 1 Ta of the surface. It donates 1 hydrogen bond.", "closest_bonds": ["adsorbate O (which had bonds to 1 C and 1 H) to surface Ta (which had 5 N among its neighbours), 2.37 Å"], "energy_from_the_same_zero_eV": -1.52}], "structure": {"about": "In Å, from the slab's nearest atom, with z along the outward normal.", "cell_ang": [[12.409, 0.0, 0.0], [0.0, 12.409, 0.0], [0.0, 0.0, 26.0]], "adsorbate": ["O -4.25 1.24 3.04", "C -3.02 1.36 2.51", "C -2.32 0.18 2.25", "C -0.80 0.27 2.15", "C -0.26 1.59 2.37", "C -1.00 2.75 2.24", "C -2.52 2.68 2.19", "H -4.70 2.09 2.97", "H -2.73 -0.70 2.75", "H -0.29 -0.51 2.74", "H 0.78 1.67 2.68", "H -0.57 3.68 2.61", "H -2.99 3.45 2.81"], "nearest_atoms_of_the_slab": ["Ta 0.00 0.00 0.00", "Ta -3.20 3.07 -0.04", "Ta 0.00 2.85 -0.02", "Ta -3.18 -0.19 -0.05", "N 1.69 1.43 0.25", "N -1.66 1.44 -0.19", "N -4.69 1.44 0.15", "N -1.58 4.59 -0.04", "N -1.57 -1.71 -0.03", "N -4.74 4.56 0.42", "N -4.73 -1.67 0.42", "N 1.46 4.54 0.23", "N 1.46 -1.67 0.23", "Ta -6.15 3.03 -0.14", "Ta 0.08 6.20 -0.12", "Ta -3.25 -3.13 -0.13", "Ta 3.00 3.06 -0.15"]}}, "as_the_other_functionals_relaxed_it": {"rev-vdW-DF2": {"lattice_longer_by_percent": 0.4, "bond_from_its_C_to_Ta_ang": 2.34}, "vdW-DF2": {"lattice_longer_by_percent": 2.9, "binding": "4 of its C are each bonded to 1 Ta of the surface.", "bond_from_its_C_to_Ta_ang": 2.35, "note": "Relaxed again without the adsorbate, its slab ended 0.05 eV below its first form in this functional, and its energies count from that lower one."}}, "orbital_levels_from_the_vacuum_eV": {"about": "An empty level within 1.2 eV of the vacuum is left out.", "r²SCAN+rVV10": {"free_adsorbate": {"highest_filled": -5.7}}}, "runs_below": "They are those on the slab with its adsorbate, and any that ran out of memory. The references' had like inputs, and are left out with their warnings. The first steps were stopped after six on purpose, which the DFT code can call a failure.", "run_times": ["run in the DFT code that needed more memory, 15 runs: 126 to 605 s each on 8 vCPUs (AMD EPYC, Intel Xeon).", "relaxations with a learned potential, and not DFT (109 atoms): 39 s on one shared H100.", "search for poses with the learned potential PET-MAD-S 1.6.0 and D3 (109 atoms): 789 s on 16 vCPUs (Intel Xeon).", "r²SCAN+rVV10 first steps from several poses in the DFT code, 3 runs (109 atoms): 1,664 to 3,276 s each on 16 vCPUs (Intel Xeon).", "r²SCAN+rVV10 relaxation, 4 runs (109 atoms): 741 to 2,945 s each on 16 vCPUs (AMD EPYC, Intel Xeon).", "r²SCAN+rVV10 single point, 3 runs (109 atoms): 872 to 1,185 s each on 16 vCPUs (AMD EPYC, Intel Xeon).", "rev-vdW-DF2 relaxation (109 atoms): 2,101 s on 16 vCPUs (Intel Xeon).", "rev-vdW-DF2 single point (109 atoms): 137 s on 16 vCPUs (AMD EPYC).", "vdW-DF2 relaxation (109 atoms): 1,462 s on 16 vCPUs (AMD EPYC).", "vdW-DF2 single point (109 atoms): 232 s on 16 vCPUs (Intel Xeon)."]}